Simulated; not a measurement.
{"formula": "TaN", "space_group": "Fm-3m", "property": "dilute substitutional solute", "of": {"solute": "Pd"}, "method": {"name": "r²SCAN supercell, relaxed in a fixed cell and corrected for its strain", "program": "dft", "known_error": "In pure non-magnetic metals, plain r²SCAN missed 22 measured heats of solution by 0.13 eV on average and up to 0.5, 32 changes of volume by 0.6 Å³ and up to 3.8, with transition metals' the worst, and 18 bindings with a vacancy by 0.07 eV and up to 0.2, and all three heats at saturation were 0.3 to 0.7 eV too high; no compound was checked."}, "notes": ["One atom of Pd took the place of one of Ta or N in a supercell of 54 atoms that repeats every 9.3 Å, and the atoms were relaxed in the fixed cell. Each of two unlike sites was calculated.", "No site between the atoms was calculated. Each relaxation kept its starting symmetry, so a lower form with less would have been missed. Zero-point motion and the entropy of vibrations are left out.", "The values leave out spin–orbit coupling."], "caution": "Some of these results are doubtful; see the notes after them.", "structure": {"cell": {"a": 4.396}, "sites": [["Ta", "4a", 0, 0, 0], ["N", "4b", 0.5, 0.5, 0.5]], "relaxed_in": "r²SCAN", "starting_structure": "a calculated one from the Materials Project"}, "values": {"replaces": "Ta", "heat_of_solution_from_its_element_eV": 0.28, "chemical_potential_of_the_replaced_atom_for_that_heat_from_its_element_eV": -0.6, "heat_of_solution_at_saturation_eV": 0.72, "change_of_volume_Å3_per_solute_atom": 11.4, "strongest_binding_with_a_neighbouring_vacancy_that_is_not_rare_at_that_chemical_potential_eV": null}, "ground_state": {"method": "r²SCAN", "program": "dft", "energy_above_hull_meV_per_atom": 397, "magnetic_order": "none"}, "notes_on_the_results": {"notes": ["With a vacancy of N at 2.20 Å, a check fails. The crystal itself has a lower form, into which the defect lets it relax. With the atom put back, the supercell of 54 atoms relaxes to 41 meV per atom under the crystal, or 2.20 eV in all. There N has moved furthest, by 0.30 Å, and to within 0.1 Å the space group is I4mm. So any figure below for the binding energy is only as calculated, and doesn't count as a value.", "Its heat of solution on Ta is 0.28 eV, counted from fcc Pd (space group Fm-3m, ferromagnetic in r²SCAN, unlike the real metal; the moments lower it by about 10 meV per atom). That is for the growth of the host that favours the solute most, with a chemical potential, counted from the element at 0 K, of −0.60 eV for Ta, in equilibrium with solid Ta₅N₆ from the Materials Project. It would be 3.13 eV on N, in the growth that favours each. At saturation the heat on Ta is 0.72 eV, with chemical potentials, counted from the elements at 0 K, of −0.44 eV for Pd and −0.60 eV for Ta, in equilibrium with solid Ta₅N₆ from the Materials Project and solid TaPd₃ from the Materials Project. The higher that is, the less dissolves. The host lies 289 meV per atom above its competing phases, which set the chemical potentials. Its own atoms' are on average that much higher, and one element's may be several times that, which would shift the heats.", "Relaxing moves the nearest atoms: 6 N by 0.39 Å outwards on average. By the cell's stress and the host's bulk modulus, each atom of Pd would swell the crystal by 11.4 Å³, or 107% of a mean atom's volume. For the fixed cell's strain, 0.16 eV has been taken off its energy there. For so large a misfit, larger cells changed the heats by up to 0.2 eV in our tests. The Pd has next to no moment.", "Its binding energy with a vacancy of N at 2.20 Å is −2.08 eV, so they repel. There the Pd, which is on Ta, moves 0.75 Å towards the empty site, which is 34% of the way. With other neighbours it is −1.57 eV for Ta at 3.11 Å. Each is counted from the solute and the vacancy in cells of their own, with every cell corrected for its strain. With the vacancy of N at 2.20 Å, the Pd has gone 34% of the way to that site, and the pair might part more easily by leaving it there. A lone vacancy takes −2.79 eV on N and −2.47 eV on Ta, in the growth for which the heat of solution is given. A kind that takes over 0.3 eV more than the cheapest is rare, and its binding doesn't count.", "With a vacancy of Ta at 3.11 Å, a check fails. The crystal itself has a lower form, into which the defect lets it relax. With the atom put back, the supercell of 54 atoms relaxes to 45 meV per atom under the crystal, or 2.43 eV in all. There Ta has moved furthest, by 0.28 Å, and to within 0.1 Å the space group is Imm2. That bears on no value, but does on any figure above for that site or pair.", "The remaining notes are on the crystal's structure and ground state.", "The crystal lies 397 meV per atom above another structure of this formula, a measured one (COD 2106407) in space group P-62m."]}, "run_times": {"this_property": ["Choice of a supercell: 3 s on 16 vCPUs (Intel Xeon).", "r²SCAN single point, 4 runs: from 3 s (2 atoms, 21×21×21 k-mesh) to 43 s (54 atoms, 7×7×7 k-mesh) on 4 vCPUs, summing to 55 s.", "r²SCAN single point, 18 runs: from 12 s (53 atoms, 3×3×3 k-mesh, spin-polarised) to 2.6 min (53 atoms, 7×7×7 k-mesh) on 16 vCPUs (AMD EPYC), summing to 13 min.", "r²SCAN relaxation in a fixed cell, 12 runs (3×3×3 k-mesh): from 11 s (54 atoms, 5 steps) to 63 s (53 atoms, 12 steps) on 16 vCPUs, summing to 5.5 min.", "Together these used 4.9 vCPU-hours.", "Its runs, timed or not, include those on the perfect crystal, but not any shared ones behind its elements' energies and its competing phases."]}}